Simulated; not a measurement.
{"formula": "ZnS", "space_group": "P3m1", "property": "lattice thermal conductivity", "of": {"temperature_K": 600}, "method": {"name": "the phonons' Boltzmann equation with three-phonon, four-phonon and isotope scattering, and wave-like tunnelling between branches, on forces from r²SCAN", "program": "The DFT code, phono3py 4.13 and FourPhonon 1.3, with our own scripts for the force constants", "known_error": "In our test of r²SCAN near 300 K on 7 crystals with such strongly damped phonons, it was typically a factor of 1.4 from the measured value, and mostly too low."}, "notes": ["The conductivity is a mean over directions, for the perfect lattice as it is at 0 K, whether or not that survives to this temperature.", "The force constants were fitted to the forces in 50 randomly displaced supercells, with Born charges found by perturbation theory with r²SCAN.", "The strongest bonds set the cubic forces' share, which says little of a loosely held atom.", "The carriers' medians are weighted by the heat that each mode carries, and that of the free path needn't be the product of the other two. These medians follow whichever modes still carry the heat, so more scattering can raise them.", "Branches are counted from the lowest at each wavevector.", "The phonons' mesh has 243 wavevectors, and a listed mode's share of the heat is that of all its equivalent wavevectors together. The modes nearest Γ also stand for the longer waves that the mesh misses, so their shares, and those of the lowest frequencies, depend on the mesh. The four-phonon rates are sampled at random, so the lifetime and share of a mode that is scattered mostly that way can be far off.", "Tunnelling between branches is in the conductivity, and is left out of the shares of the heat and of the medians.", "Wavevectors q are in the reciprocal axes of the conventional cell.", "The remaining notes are on the crystal's structure and ground state.", "The gap in r²SCAN is typically 20 to 30% too narrow, by our tests."], "caution": "Some of these results are doubtful; see the notes after them.", "structure": {"cell": {"a": 3.809, "c": 43.623}, "sites": [["Zn", "1a", 0, 0, 0], ["Zn", "1a", 0, 0, 0.143], ["Zn", "1a", 0, 0, 0.2861], ["Zn", "1a", 0, 0, 0.4291], ["Zn", "1a", 0, 0, 0.6431], ["Zn", "1a", 0, 0, 0.786], ["Zn", "1b", "1/3", "2/3", 0.0714], ["Zn", "1b", "1/3", "2/3", 0.2145], ["Zn", "1b", "1/3", "2/3", 0.3576], ["Zn", "1b", "1/3", "2/3", 0.5718], ["Zn", "1b", "1/3", "2/3", 0.8573], ["Zn", "1c", "2/3", "1/3", 0.5004], ["Zn", "1c", "2/3", "1/3", 0.7145], ["Zn", "1c", "2/3", "1/3", 0.9287], ["S", "1a", 0, 0, 0.0535], ["S", "1a", 0, 0, 0.1966], ["S", "1a", 0, 0, 0.3396], ["S", "1a", 0, 0, 0.4826], ["S", "1a", 0, 0, 0.6966], ["S", "1a", 0, 0, 0.8395], ["S", "1b", "1/3", "2/3", 0.125], ["S", "1b", "1/3", "2/3", 0.2681], ["S", "1b", "1/3", "2/3", 0.4112], ["S", "1b", "1/3", "2/3", 0.6253], ["S", "1b", "1/3", "2/3", 0.9108], ["S", "1c", "2/3", "1/3", 0.5539], ["S", "1c", "2/3", "1/3", 0.7681], ["S", "1c", "2/3", "1/3", 0.9822]], "relaxed_in": "r²SCAN", "starting_structure": "a calculated one from the Materials Project"}, "values": {"conductivity_W_per_m_K": 11, "conductivity_by_axis_W_per_m_K": null, "isotopically_pure_conductivity_W_per_m_K": 11, "conductivity_in_100_nm_grains_W_per_m_K": 5.6, "frequency_below_which_heat_is_carried_in_100_nm_grains_cm-1": {"50%": 68, "90%": 138}, "percent_of_heat_by_the_lowest_three_branches_in_100_nm_grains": 18, "lattice_thermal_diffusivity_mm2_per_s": 5.3, "isochoric_heat_capacity_MJ_per_m3_K": 2.06, "heat_carriers": {"median_free_path_nm": 110, "median_speed_km_per_s": 2.5, "median_lifetime_ps": 37, "percent_of_heat_capacity_that_carries_half_the_heat": 0.96}, "frequency_below_which_heat_is_carried_cm-1": {"50%": 62, "90%": 115}, "percent_of_heat_by_frequency_cm-1": {"0 to 40": 30, "40 to 60": 17, "60 to 80": 33, "80 to 100": 7, "100 to 120": 4, "120 to 140": 4, "over 140": 5}, "percent_of_heat_by_branch": {"1": 10, "2": 10, "3": 6, "4": 6, "5": 6, "6": 4, "7 to 84": 56}, "modes_that_carry_the_most_heat": [{"branch": 13, "at": "q = (1/9, 0, 0)", "equivalent_wavevectors": 6, "frequency_cm-1": 63, "speed_km_per_s": 4.9, "lifetime_ps": 38, "percent_of_heat": 4.7}, {"branch": 13, "at": "q = (0, 1/9, 1/3)", "equivalent_wavevectors": 6, "frequency_cm-1": 65, "speed_km_per_s": 4.1, "lifetime_ps": 36, "percent_of_heat": 2.9}, {"branch": 2, "at": "q = (1/9, 0, 0)", "equivalent_wavevectors": 6, "frequency_cm-1": 31, "speed_km_per_s": 2.5, "lifetime_ps": 89, "percent_of_heat": 2.7}, {"branch": 13, "at": "q = (1/9, 0, 1/3)", "equivalent_wavevectors": 6, "frequency_cm-1": 64, "speed_km_per_s": 4.0, "lifetime_ps": 34, "percent_of_heat": 2.7}, {"branch": 1, "at": "q = (1/9, 0, 1/3)", "equivalent_wavevectors": 6, "frequency_cm-1": 31, "speed_km_per_s": 2.5, "lifetime_ps": 84, "percent_of_heat": 2.5}, {"branch": 2, "at": "q = (1/9, 0, 1/3)", "equivalent_wavevectors": 6, "frequency_cm-1": 32, "speed_km_per_s": 2.5, "lifetime_ps": 88, "percent_of_heat": 2.5}, {"branch": 1, "at": "q = (0, 1/9, 1/3)", "equivalent_wavevectors": 6, "frequency_cm-1": 31, "speed_km_per_s": 2.6, "lifetime_ps": 80, "percent_of_heat": 2.5}, {"branch": 2, "at": "q = (0, 1/9, 1/3)", "equivalent_wavevectors": 6, "frequency_cm-1": 32, "speed_km_per_s": 2.5, "lifetime_ps": 85, "percent_of_heat": 2.4}], "heat_capacity_weighted_anharmonic_linewidth_percent_of_frequency": 4.1, "cubic_forces_at_classical_thermal_displacements_percent_of_harmonic": 28, "four_phonon_percent_of_heat_carrying_phonons_scattering": 31, "tunnelling_percent_of_conductivity": 5}, "ground_state": {"method": "r²SCAN", "program": "dft", "energy_above_hull_meV_per_atom": 0, "magnetic_order": "none"}, "notes_on_the_results": {"notes": ["The values by direction aren't settled, since the mesh of phonons is too coarse for them.", "The conductivity would be 54% higher without four-phonon scattering, and unchanged in the relaxation-time approximation.", "The grains' walls are taken to scatter every phonon. The conductivity in grains includes 0.52 W/(m K) of tunnelling, which was calculated again with the walls' scattering added to the modes' widths.", "Tunnelling isn't calculated again for the mean values without four-phonon scattering and with one isotope of each element, but is held at 0.51 W/(m K).", "By the fitted force constants, the lowest optical mode at Γ is 20 cm⁻¹, moving the atoms mostly perpendicular to c, with 68% of its kinetic energy on Zn and 32% on S; and the lowest mode of the waves that double the cell, at A, is 10 cm⁻¹, moving the atoms mostly perpendicular to c, with 67% of its kinetic energy on Zn and 33% on S. Under 40 cm⁻¹ the fit can be off by tens of cm⁻¹, and can hide a weak instability. A mode can be low because its atoms are heavy, so these shares needn't show which atom is held most loosely.", "At 600 K its phonons are strongly damped. Heat then also shifts their frequencies, which is left out, and can change the value by a third or more.", "In its harmonic spectrum, by frozen waves, a mode at Γ or on the zone's boundary is too soft, beside the calculation's noise, to be sure of its frequency or that it's real."]}, "run_times": {"this_property": ["Drawing of randomly displaced supercells: 2 s on 4 vCPUs (AMD EPYC).", "r²SCAN single point, 54 runs: from 16 s (84 atoms, 10 k-points) to 82 s (140 atoms, 12 k-points) on 16 vCPUs, summing to 32 min.", "r²SCAN DFPT permittivity and Born charges with their ground state (28 atoms, 49 k-points, further k-points of its own for the field's response): 87 s on 16 vCPUs (AMD EPYC).", "phono3py and FourPhonon, phonon Boltzmann transport with three-phonon scattering and randomly sampled four-phonon processes, after a fit of force constants to given forces (28 atoms, 243 three-phonon q-points): 15 min on 16 vCPUs (AMD EPYC).", "Together these used 13 vCPU-hours."]}}